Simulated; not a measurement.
{"formula": "C8H8Br2CoN2S2", "space_group": "C2/c", "property": "dielectric response", "method": {"name": "r²SCAN+rVV10 finite displacements for the vibrations and the Born charges, by forces and Berry phases, and HSE06 perturbation theory for the electronic permittivity, at 0 K, in its magnetic order", "program": "dft", "known_error": "In our tests of this method on magnetic insulators in which HSE06 gave a value, most of them with a U, the electronic permittivity was typically 5% from the measured one (12 crystals, whose mean errors reached 10%), and the static one typically 7% (15, many measured at room temperature, whose mean errors reached 21%), but no tested crystal was molecular or hydrogen-bonded or was made of layers or chains."}, "notes": ["Perturbation theory here doesn't take r²SCAN with spin, so the electronic permittivity is HSE06's, on the same structure.", "Harmonic stretches of bonds to H lie several per cent above the real ones.", "Any group that turns in the real crystal, and would add to the static permittivity, is held here in one orientation.", "The indices and the reflectance, at normal incidence, hold well below the gap and above the vibrations, and the polarisability is by Clausius and Mossotti's relation. A single permittivity is a mean over directions, and the single index and the reflectance follow from the mean electronic permittivity. The principal indices are listed lowest first, and the birefringence is their spread.", "Tensors have x along a and y in the plane of a and b, and a Born tensor is that of the atom at its site's listed position, with a row for each direction of the field. An element's sites are numbered in the structure's order.", "The listed frequencies are harmonic, at Γ and transverse, with each degenerate set given once. Stability away from Γ wasn't calculated.", "The remaining notes are on the crystal's structure and ground state.", "Without a U, the gap in r²SCAN+rVV10 of a compound with moments on an open d shell can be several times too narrow.", "r²SCAN+rVV10 can choose the wrong magnetic order, or give one to a crystal that really has none."], "structure": {"cell": {"a": 10.464, "b": 15.94, "c": 7.299, "beta": 103.33}, "sites": [["N", "8f", 0.2496, 0.1562, 0.1246], ["H", "4e", 0, 0.3346, 0.25], ["H", "4e", 0, 0.645, 0.25], ["H", "8f", 0.1619, 0.1854, 0.0756], ["H", "8f", 0.1983, 0.4115, 0.4121], ["H", "8f", 0.1872, 0.3159, 0.7649], ["Co", "4e", 0, 0.8788, 0.25], ["C", "4e", 0, 0.4025, 0.25], ["C", "4e", 0, 0.577, 0.25], ["C", "8f", 0.1112, 0.4457, 0.3421], ["C", "8f", 0.1131, 0.4665, 0.8398], ["C", "8f", 0.2346, 0.4215, 0.9284], ["S", "8f", 0.1505, 0.0285, 0.9055], ["Br", "8f", 0.081, 0.2102, 0.5401]], "relaxed_in": "r²SCAN+rVV10", "starting_structure": "a measured one from the Crystallography Open Database"}, "values": {"static_permittivity": 4.81, "electronic_permittivity": 3.63, "ionic_permittivity": 1.19, "refractive_index": 1.9, "principal_refractive_indices": [1.678, 1.846, 2.157], "birefringence": 0.478, "reflectance_below_the_gap": 0.097, "electronic_polarisability_Å3_per_formula_unit": 33.0, "static_permittivity_tensor": [[5.67, 0, 1.11], [0, 4.33, 0], [1.11, 0, 4.44]], "electronic_permittivity_tensor": [[3.98, 0, 0.88], [0, 3.41, 0], [0.88, 0, 3.49]], "born_charges_e": [{"site": "N", "mean": -1.23, "tensor": [[-0.91, -0.4, -0.5], [0.08, -1.85, -0.33], [-0.34, -1.02, -0.93]]}, {"site": "H1", "mean": 0.15, "tensor": [[0.07, 0, -0.05], [0, 0.1, 0], [-0.02, 0, 0.28]]}, {"site": "H2", "mean": 0.16, "tensor": [[0.2, 0, -0.09], [0, 0.14, 0], [0.01, 0, 0.13]]}, {"site": "H3", "mean": 0.45, "tensor": [[0.68, -0.09, 0.11], [-0.19, 0.36, -0.21], [0.15, 0, 0.3]]}, {"site": "H4", "mean": 0.18, "tensor": [[0.18, 0.02, -0.02], [-0.01, 0.21, 0.03], [-0.05, 0.05, 0.14]]}, {"site": "H5", "mean": 0.61, "tensor": [[0.44, 0.25, 0.16], [0.38, 0.81, 0.47], [0.15, 0.26, 0.59]]}, {"site": "Co", "mean": 1.51, "tensor": [[1.73, 0, -0.02], [0, 1.22, 0], [0.17, 0, 1.57]]}, {"site": "C1", "mean": -0.19, "tensor": [[-0.46, 0, -0.1], [0, 0.26, 0], [-0.19, 0, -0.36]]}, {"site": "C2", "mean": 0.21, "tensor": [[0.42, 0, 0.6], [0, -0.03, 0], [0.21, 0, 0.23]]}, {"site": "C3", "mean": -0.04, "tensor": [[0.04, 0.15, -0.17], [0.04, 0, -0.05], [-0.03, 0.11, -0.16]]}, {"site": "C4", "mean": -0.5, "tensor": [[-0.75, -0.11, -0.56], [0.19, -0.36, 0.12], [-0.38, -0.06, -0.39]]}, {"site": "C5", "mean": 1.67, "tensor": [[1.78, 0.42, 1.55], [-0.34, 1.58, 0.34], [1.33, 1.22, 1.66]]}, {"site": "S", "mean": -0.97, "tensor": [[-1.4, -0.25, -0.86], [-0.18, -0.4, -0.23], [-1.05, -0.29, -1.1]]}, {"site": "Br", "mean": -1.08, "tensor": [[-1.03, -0.29, 0.12], [-0.36, -1.19, 0.16], [0.11, 0.27, -1.02]]}], "infrared_active_frequencies_cm-1": [53, 62, 72, 78, 84, 92, 97, 115, 117, 122, 132, 184, 187, 199, 210, 242, 248, 319, 356, 386, 400, 413, 476, 479, 534, 556, 607, 641, 642, 670, 680, 693, 702, 712, 745, 835, 868, 903, 962, 974, 1013, 1021, 1125, 1160, 1169, 1201, 1276, 1299, 1340, 1381, 1447, 1453, 1470, 1517, 1603, 1621, 1647, 1649, 3163, 3166, 3168, 3192, 3346, 3354, 3464, 3478], "permittivity_that_each_adds": [0.03, 0.0, 0.1, 0.08, 0.06, 0.23, 0.03, 0.07, 0.02, 0.03, 0.02, 0.02, 0.01, 0.02, 0.03, 0.07, 0.02, 0.03, 0.0, 0.01, 0.01, 0.0, 0.01, 0.0, 0.0, 0.0, 0.02, 0.04, 0.05, 0.0, 0.0, 0.0, 0.01, 0.0, 0.03, 0.0, 0.0, 0.0, 0.01, 0.0, 0.0, 0.0, 0.0, 0.0, 0.0, 0.0, 0.04, 0.0, 0.0, 0.0, 0.0, 0.0, 0.01, 0.0, 0.0, 0.0, 0.01, 0.01, 0.0, 0.0, 0.0, 0.0, 0.01, 0.0, 0.01, 0.0], "other_optical_frequencies_cm-1": [45, 49, 52, 65, 66, 73, 76, 82, 85, 99, 104, 126, 128, 139, 176, 190, 206, 210, 246, 246, 320, 355, 386, 402, 412, 481, 485, 535, 557, 615, 659, 659, 692, 699, 704, 711, 711, 746, 828, 871, 903, 959, 975, 1013, 1022, 1125, 1160, 1172, 1201, 1281, 1305, 1340, 1382, 1449, 1454, 1474, 1517, 1605, 1620, 1654, 1656, 3163, 3166, 3168, 3192, 3344, 3355, 3464, 3475], "highest_polar_longitudinal_frequency_cm-1": 3479}, "ground_state": {"method": "r²SCAN+rVV10", "program": "dft", "energy_above_hull_meV_per_atom": 226, "magnetic_order": "antiferromagnetic"}, "notes_on_the_results": {"notes": ["Of the 1.19 that the ions add to the mean permittivity, 0.23 comes from the vibration at 92 cm⁻¹ (kinetic energy 64% Br and 15% C) and 0.10 from that at 72 cm⁻¹ (29% N, 28% Br, 23% C and 15% Co). The polar vibrations' mean frequency, weighted by what each adds and taken over inverse squares, is 117 cm⁻¹. That leaves out those under 72 cm⁻¹, which together add only 0.03.", "The lowest optical vibration's kinetic energy is 78% Br and 16% Co, and the highest one's 90% H.", "The structure's symmetry forbids piezoelectricity.", "For comparison, the crystal was relaxed again and calculated wholly in PBEsol, with a U of 3.32 eV on Co, without dispersion forces. Its volume there is 9.7% larger. Its gap on the k-mesh is then 1.93 eV. That gives a mean electronic permittivity of 3.68 and a static one of 4.73, with the lowest vibration at 31 cm⁻¹. That relaxation, and any run in PBEsol with phonons or Berry phases, count in this record's times, but not in its values."]}, "run_times": {"this_property": ["r²SCAN+rVV10 finite-difference Γ-point phonons with their ground state (46 atoms, 24 k-points, spin-polarised): 67 min on 16 vCPUs (Intel Xeon).", "r²SCAN+rVV10 single point with Berry-phase polarisation, 70 runs (46 atoms, 36 k-points, spin-polarised): 25 to 75 s each on 16 vCPUs, summing to 54 min.", "HSE06 single point (46 atoms, 12 k-points, spin-polarised): 2.9 min on 16 vCPUs (Intel Xeon).", "HSE06 DFPT permittivity and Born charges with their ground state (46 atoms, 12 k-points, further k-points of its own for the field's response, spin-polarised): 16 min on 32 vCPUs (Intel Xeon).", "PBEsol+U single point, 2 runs (46 atoms, 24 k-points, spin-polarised): 19 to 33 s each on 16 vCPUs (Intel Xeon).", "PBEsol+U search for the lowest filling of the orbitals (46 atoms, 5 k-points, spin-polarised, light settings): 34 s on 4 vCPUs (Intel Xeon).", "PBEsol+U relaxation, 3 runs (46 atoms, spin-polarised): from 37 s (16 k-points, 2 steps) to 95 s (24 k-points, 13 steps) on 16 vCPUs (Intel Xeon), summing to 3.6 min.", "PBEsol+U single point with band energies, 2 runs (46 atoms, 80 k-points, spin-polarised): 96 s (bands at 20 k-points) and 1.8 min (bands at 51 k-points) on 16 vCPUs (Intel Xeon).", "PBEsol+U DFPT Γ-point phonons, permittivity and Born charges with their ground state (46 atoms, 24 k-points, further k-points of its own for the field's response, spin-polarised): 9.0 min on 16 vCPUs (Intel Xeon).", "Together these used 46 vCPU-hours."]}}